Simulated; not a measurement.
{"formula": "BaGe4O9", "space_group": "P321", "property": "phonon spectrum", "method": {"name": "harmonic phonons by finite displacements in r²SCAN", "program": "The DFT code for the forces and phonopy 4.13 for the interpolation, with our own scripts for the force constants and sums", "known_error": "In our tests of r²SCAN on insulators without moments, the highest optical frequency at Γ, without any longitudinal shift, was typically 1.3% from the measured one (91 crystals) and the entropy at 298 K 1.2% (62), with nine in ten within about 6 and 4%, but one soft polar mode was 30% too low."}, "notes": ["The force constants are from frozen waves at 6 distinct wavevectors, on a superlattice that is at least 19 Å across.", "The LO–TO splitting is from Born charges and ε∞ found by perturbation theory with r²SCAN.", "The sums over the modes are given whether or not the crystal survives to each temperature, and leave out anharmonicity and thermal expansion.", "An instability between the calculated wavevectors could be missed, as could a weak one to a uniform strain.", "The Debye temperature is that of a Debye spectrum with the same mean frequency, and can lie far from the usual one, which rests on the sound waves.", "The dispersion's lines are in the reciprocal axes of the conventional cell, and run from Γ up to the wave that doubles the primitive cell. A point with * is interpolated, which is least sure for the lowest branches, and can make a real mode imaginary. At ζ = 0 the longitudinal modes have their shift for that direction. Only the lowest and the highest modes are listed, and … stands for the rest.", "The remaining notes are on the crystal's structure and ground state.", "The gap in r²SCAN is typically 20 to 30% too narrow, by our tests."], "structure": {"cell": {"a": 11.649, "c": 4.755}, "sites": [["Ba", "3e", 0.332, 0, 0], ["Ge", "1a", 0, 0, 0], ["Ge", "2d", "1/3", "2/3", 0.1011], ["Ge", "3f", 0.821, 0, 0.5], ["Ge", "6g", 0.1498, 0.6625, 0.5916], ["O", "3f", 0.5179, 0, 0.5], ["O", "6g", 0.0636, 0.1518, 0.2352], ["O", "6g", 0.1115, 0.7868, 0.6916], ["O", "6g", 0.182, 0.5885, 0.8752], ["O", "6g", 0.2502, 0.5137, 0.3256]], "relaxed_in": "r²SCAN", "starting_structure": "a calculated one from the Materials Project"}, "values": {"has_imaginary_modes": false, "highest_frequency_cm-1": 921, "optical_frequencies_at_gamma_cm-1": [52, 52, 54, 74, 77, 77, 84, 89, 89, 89, 94, 107, 107, 118, 118, 121, 128, 134, 143, 143, 153, 153, 159, 159, 167, 171, 171, 173, 181, 181, 191, 191, 198, 198, 199, 203, 209, 217, 217, 220, 220, 245, 245, 250, 258, 258, 259, 285, 288, 297, 297, 306, 306, 318, 318, 337, 344, 344, 344, 349, 349, 350, 352, 352, 374, 378, 378, 389, 418, 445, 445, 476, 476, 480, 480, 497, 497, 512, 512, 517, 526, 526, 527, 532, 539, 543, 545, 545, 545, 553, 559, 559, 560, 571, 616, 616, 705, 705, 723, 730, 730, 740, 767, 769, 769, 783, 783, 800, 804, 804, 807, 808, 808, 830, 830, 844, 844, 855, 856, 865, 891, 891, 901], "frequencies_at_zone_boundary_cm-1": {"M": [38, 45, 48, 49, 55, 59, 63, 73, 78, 82, 85, 86, 93, 98, 101, 105, 108, 117, 117, 124, 127, 147, 148, 152, 155, 156, 159, 168, 170, 171, 175, 184, 186, 189, 192, 194, 197, 204, 205, 215, 222, 224, 232, 237, 238, 243, 246, 253, 255, 265, 266, 292, 300, 305, 314, 314, 316, 328, 328, 337, 339, 344, 347, 349, 350, 352, 373, 373, 374, 390, 400, 410, 446, 447, 475, 477, 479, 480, 500, 505, 506, 509, 512, 525, 533, 535, 536, 538, 539, 542, 544, 545, 553, 553, 563, 568, 603, 614, 626, 706, 710, 723, 727, 746, 756, 770, 782, 783, 786, 789, 792, 796, 805, 808, 813, 818, 822, 835, 845, 846, 860, 863, 863, 890, 900, 902], "A": [63, 63, 73, 73, 73, 85, 85, 90, 96, 97, 97, 104, 108, 117, 117, 121, 121, 131, 131, 146, 149, 149, 155, 155, 162, 165, 167, 167, 176, 176, 181, 192, 195, 195, 205, 205, 205, 209, 209, 215, 215, 217, 224, 224, 230, 230, 230, 238, 238, 247, 256, 256, 262, 270, 271, 271, 281, 284, 303, 309, 337, 337, 346, 382, 382, 389, 389, 400, 400, 412, 419, 443, 445, 445, 466, 466, 479, 479, 505, 505, 516, 517, 517, 527, 527, 532, 532, 547, 547, 549, 549, 552, 552, 556, 558, 558, 567, 582, 582, 699, 709, 709, 729, 735, 735, 747, 747, 765, 765, 779, 794, 795, 795, 806, 806, 831, 831, 845, 847, 847, 847, 877, 891, 891, 899, 921], "L": [65, 66, 68, 73, 77, 80, 84, 88, 88, 95, 106, 108, 112, 112, 116, 124, 125, 126, 136, 137, 141, 153, 158, 158, 161, 164, 168, 170, 171, 175, 189, 192, 198, 201, 203, 205, 207, 209, 209, 210, 213, 217, 221, 225, 226, 230, 231, 232, 237, 246, 247, 252, 264, 270, 273, 279, 283, 307, 313, 315, 321, 324, 335, 384, 385, 385, 393, 396, 400, 418, 427, 433, 445, 447, 468, 472, 472, 477, 506, 509, 510, 512, 514, 529, 530, 531, 533, 543, 544, 548, 550, 553, 555, 560, 564, 566, 570, 574, 578, 701, 709, 709, 731, 733, 734, 748, 748, 767, 770, 773, 778, 790, 801, 811, 824, 825, 828, 844, 846, 849, 849, 877, 881, 891, 910, 916]}, "dispersion_cm-1": {"(ζ, 0, 0)": {"ζ = 0": [0, 0, 0, 52, 53, 54, 73, 77, 77, 84, 89, 89, 90, 94, 107, 113, 118, 119, "…", 856, 865, 891, 898, 901], "ζ = 1/4*": [24, 25, 44, 51, 53, 55, 68, 73, 75, 80, 85, 90, 94, 96, 107, "…", 860, 864, 891, 899, 902], "ζ = 1/2": [38, 45, 48, 49, 55, 59, 63, 73, 78, 82, 85, 86, 93, 98, 101, "…", 863, 863, 890, 900, 902]}, "(ζ, ζ, 0)": {"ζ = 0": [0, 0, 0, 52, 53, 54, 73, 77, 77, 84, 89, 89, 90, 94, 107, 113, 118, 119, "…", 856, 865, 891, 898, 901], "ζ = 1/3*": [39, 47, 47, 54, 54, 58, 65, 65, 77, 89, 90, 90, 97, 97, 99, 107, 107, 108, 120, 120, 123, 150, 150, "…", 845, 845, 862, 862, 863, 890, 901, 901], "ζ = 1/2": [38, 45, 48, 49, 55, 59, 63, 73, 78, 82, 85, 86, 93, 98, 101, "…", 863, 863, 890, 900, 902]}, "(0, 0, ζ)": {"ζ = 0": [0, 0, 0, 52, 52, 64, 74, 77, 77, 84, 89, 89, 89, 99, 107, 107, 118, 118, 125, 128, 134, 143, 143, "…", 855, 865, 871, 891, 891, 901], "ζ = 1/4": [49, 54, 59, 67, 68, 78, 82, 86, 90, 94, 102, 102, 105, 105, 109, 112, "…", 876, 887, 891, 892, 912], "ζ = 1/2": [63, 63, 73, 73, 73, 85, 85, 90, 96, 97, 97, 104, 108, 117, 117, 121, 121, 131, 131, 146, 149, 149, 155, 155, "…", 847, 847, 877, 891, 891, 899, 921]}}, "density_of_states": {"bin_width_cm-1": 50, "percent_of_modes": [1, 9, 9, 10, 10, 6, 6, 5, 3, 4, 10, 5, 1, 0, 5, 5, 6, 3, 1]}, "mean_frequency_cm-1": 405, "mean_frequency_by_element_cm-1": {"Ba": 89, "Ge": 294, "O": 490}, "debye_temperature_of_the_mean_frequency_K": 778, "widest_gap_cm-1": 72, "branch_groups": [{"branches": 99, "range_cm-1": [0, 627], "kinetic_energy_percent": {"O": 57, "Ge": 34}}, {"branches": 27, "range_cm-1": [699, 921], "kinetic_energy_percent": {"O": 90, "Ge": 10}}], "zero_point_energy_meV_per_atom": 75.4, "vibrational_free_energy_meV_per_atom": {"50 K": 75, "100 K": 73, "200 K": 64, "298 K": 48, "600 K": -35, "1000 K": -199}, "vibrational_entropy_J_per_K_mol_atoms": {"50 K": 1.5, "100 K": 5.1, "200 K": 12.5, "298 K": 18.9, "600 K": 33.2, "1000 K": 45.1}, "isochoric_heat_capacity_J_per_K_mol_atoms": {"50 K": 3.1, "100 K": 7.6, "200 K": 14.0, "298 K": 17.8, "600 K": 22.5, "1000 K": 24.0}, "isochoric_specific_heat_at_298_K_J_per_g_K": 0.437, "mean_on_site_force_constant_N_per_m": {"Ba": 78, "Ge": 539, "O": 284}, "rms_displacement_along_one_axis_at_298_K_Å": {"Ba": 0.099, "Ge": 0.068, "O": 0.089}, "rms_displacement_along_one_axis_at_0_K_Å": {"Ba": 0.04, "Ge": 0.035, "O": 0.057}, "rms_displacement_by_axis_at_298_K_Å": {"Ba": {"c": 0.117, "perpendicular to c": 0.089}, "Ge": {"c": 0.065, "perpendicular to c": 0.069}, "O": {"c": 0.091, "perpendicular to c": 0.088}}}, "ground_state": {"method": "r²SCAN", "program": "dft", "energy_above_hull_meV_per_atom": 0, "magnetic_order": "none"}, "notes_on_the_results": {"notes": ["The optical frequencies at Γ are without the shift of the longitudinal modes, which takes none above the highest.", "The zone's boundary is listed only where a wave doubles the cell. The softest mode there has 71% of its kinetic energy on Ba, 19% on Ge and 10% on O, and moves the atoms mostly along c. Ba moves furthest."]}, "run_times": {"this_property": ["r²SCAN single point (42 atoms, 32 k-points): 55 s on 4 vCPUs (AMD EPYC).", "r²SCAN single point, 281 runs: from 13 s (42 atoms, 32 k-points) to 1.8 min (168 atoms, 2×2×2 k-mesh) on 16 vCPUs (AMD EPYC), summing to 3.9 h.", "r²SCAN DFPT permittivity and Born charges with their ground state (42 atoms, 20 k-points, further k-points of its own for the field's response): 69 s on 16 vCPUs (AMD EPYC).", "phonopy, phonon spectrum and thermal properties from given force constants (42 atoms): 16 s on 4 vCPUs (AMD EPYC).", "phonopy, phonon density of states from given force constants (42 atoms): 7 s on 4 vCPUs (AMD EPYC).", "phonopy, phonon dispersion from given force constants (42 atoms): 3 s on 4 vCPUs (AMD EPYC).", "Together these used 63 vCPU-hours."]}}